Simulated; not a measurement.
{"formula": "WMoTe4", "space_group": "Cmm2", "property": "Seebeck coefficient against doping and temperature", "of": {"carriers": "electrons"}, "method": {"name": "Boltzmann equation at a constant relaxation time, on r²SCAN's bands with spin–orbit coupling and without rVV10", "program": "The DFT code and BoltzTraP2 26.3.1", "known_error": "In our tests on 18 doped crystals with gaps under 1 eV in r²SCAN, it missed 76 measured coefficients by 24 μV/K in the median, and nine in ten by under 100."}, "notes": ["BoltzTraP2 interpolated the bands from 431 k-points that symmetry leaves distinct, and misses further points near the edges by about 1 meV.", "Each mass is that of one parabolic band with as many electrons and the same conductivity or Seebeck coefficient. Those are of the electrons alone, and count the undoped crystal's own among them.", "The values without an axis are for grains of all orientations side by side.", "While one sign of carrier conducts, the coefficient depends on how the relaxation time changes with energy, and not on its length. The second set of values has scattering in proportion to the density of states, which in doped crystals missed measurements by more, nearly always falling short, and sometimes had the wrong sign.", "The highest power factor is sought among the dopings of 10¹⁷ to 10²¹ per cm³ that give the coefficient the carriers' own sign, and leave the Fermi level within 0.5 eV of the gap.", "Doping only moves the Fermi level in the static crystal's bands, which is crude at 10²¹ per cm³. Phonon drag and polarons are left out, and whether the crystal can be so doped or so heated isn't calculated.", "The remaining notes are on the crystal's structure and ground state.", "Without spin–orbit coupling, a narrow gap in r²SCAN+rVV10 of a compound of Sb, Te, Hg or Tl can be too wide as well as too narrow.", "With spin–orbit coupling a gap in r²SCAN+rVV10 is usually too narrow, so it needn't be nearer the real one than the gap without."], "caution": "Some of these results are doubtful; see the notes after them.", "structure": {"cell": {"a": 3.553, "b": 14.522, "c": 6.121}, "sites": [["W", "2a", 0, 0, 0], ["Mo", "2b", 0, 0.5, 0.4983], ["Te", "4e", 0, 0.1238, 0.3332], ["Te", "4e", 0, 0.3766, 0.8327]], "relaxed_in": "r²SCAN+rVV10", "starting_structure": "a calculated one from the Open Quantum Materials Database"}, "values": {"net_doping_per_cm3": [1e+18, 1e+19, 1e+20, 1e+21], "seebeck_coefficient_microvolt_per_K": {"300 K": [-573, -379, -207, -74], "600 K": [-692, -496, -303, -130], "900 K": [-303, -530, -354, -168]}, "seebeck_coefficient_with_scattering_by_density_of_states_microvolt_per_K": {"300 K": [-446, -254, -104, -38], "600 K": [-586, -393, -208, -72], "900 K": [-55, -429, -272, -105]}, "seebeck_coefficient_by_axis_microvolt_per_K": {"a": {"300 K": [-588, -393, -217, -73], "600 K": [-695, -499, -305, -126], "900 K": [-248, -525, -352, -164]}, "b": {"300 K": [-555, -360, -186, -74], "600 K": [-683, -486, -295, -138], "900 K": [-560, -547, -358, -180]}, "c": {"300 K": [-575, -382, -216, -75], "600 K": [-695, -500, -307, -129], "900 K": [-221, -524, -353, -164]}}, "conductivity_over_relaxation_time_1e18_per_ohm_m_s": {"300 K": [0.043, 0.42, 4.0, 33], "600 K": [0.035, 0.35, 3.4, 29], "900 K": [0.078, 0.3, 2.9, 25]}, "conductivity_over_relaxation_time_by_axis_1e18_per_ohm_m_s": {"a": {"300 K": [0.041, 0.4, 4.0, 35], "600 K": [0.036, 0.36, 3.5, 31], "900 K": [0.085, 0.31, 2.9, 26]}, "b": {"300 K": [0.04, 0.4, 3.6, 23], "600 K": [0.029, 0.29, 2.7, 23], "900 K": [0.05, 0.24, 2.3, 21]}, "c": {"300 K": [0.047, 0.46, 4.4, 40], "600 K": [0.04, 0.4, 3.9, 35], "900 K": [0.099, 0.35, 3.3, 30]}}, "undoped_seebeck_coefficient_microvolt_per_K": {"600 K": -106, "900 K": -104}, "undoped_seebeck_coefficient_with_scattering_by_density_of_states_microvolt_per_K": {"600 K": 190, "900 K": 131}, "undoped_seebeck_coefficient_by_axis_microvolt_per_K": {"a": {"600 K": -5, "900 K": -40}, "b": {"600 K": -718, "900 K": -471}, "c": {"600 K": 38, "900 K": -10}}, "undoped_conductivity_over_relaxation_time_1e18_per_ohm_m_s": {"600 K": 0.0024, "900 K": 0.07}, "undoped_conductivity_over_relaxation_time_by_axis_1e18_per_ohm_m_s": {"a": {"600 K": 0.0027, "900 K": 0.079}, "b": {"600 K": 0.0012, "900 K": 0.038}, "c": {"600 K": 0.0032, "900 K": 0.094}}, "undoped_carriers_of_each_sign_per_cm3": {"600 K": 3.6e+16, "900 K": 1.3e+18}, "fermi_level_above_the_conduction_band_bottom_eV": {"300 K": [-0.09, -0.03, 0.04, 0.16], "600 K": [-0.27, -0.15, -0.02, 0.14], "900 K": [-0.42, -0.29, -0.11, 0.1]}, "conductivity_mass_in_electron_masses": {"300 K": [0.66, 0.67, 0.71, 0.86], "600 K": [0.81, 0.81, 0.83, 0.96], "900 K": [0.97, 0.97, 0.99, 1.1]}, "seebeck_mass_in_electron_masses": {"300 K": [1.9, 1.9, 2.2, 2.6], "600 K": [2.4, 2.4, 2.4, 2.5], "900 K": [2.4, 2.4, 2.4, 2.4]}, "highest_power_factor_over_relaxation_time_1e10_W_per_m_K2_s": {"300 K": 22, "600 K": 51, "900 K": 72}, "doping_at_that_power_factor_per_cm3": {"300 K": 4e+20, "600 K": 7e+20, "900 K": 1e+21}, "seebeck_coefficient_at_that_power_factor_microvolt_per_K": {"300 K": -128, "600 K": -154, "900 K": -171}, "gap_of_these_bands_eV": 0.86}, "ground_state": {"method": "r²SCAN+rVV10", "program": "dft", "energy_above_hull_meV_per_atom": 25, "magnetic_order": "none"}, "notes_on_the_results": {"notes": ["The undoped crystal's own electrons and holes change the coefficient by 10 μV/K or more up to 10¹⁹ per cm³ at 900 K, and the second set's often at heavier doping and lower temperature too. Those values hang on the gap, and on giving electrons and holes the same relaxation time. r²SCAN usually makes a gap too narrow. HSE06 gives these bands a gap of 1.07 eV.", "The bands have a gap of 0.86 eV, against a gap of 1.06 eV without spin–orbit coupling.", "Within 0.3 eV of their bottom, the conduction bands have minima at a point near k = (0.2, 0, 0.38) (4 valleys, in one spin–orbit branch), at a point near k = (0.42, 0.01, 0) (2 valleys, in one spin–orbit branch, 0.03 eV higher), at a point near k = (0.33, 1, 0) (2 valleys, in one spin–orbit branch, 0.08 eV higher), at a point near k = (0.2, 0, 0.5) (2 valleys, in one spin–orbit branch, 0.14 eV higher) and further off at other points. Here k is in the reciprocal axes of the conventional cell. Valleys with a barrier of under 15 meV between them count as one. Where the coupling parts the spins, a valley that is named for a point may lie beside it.", "The undoped values hang on the gap, and the coefficient above all on the assumption that electrons and holes have the same relaxation time. At 600 and 900 K the two sets disagree even in its sign, so the bands alone don't settle it. At 600 K they hold only for a perfect crystal, since a real one's defects can outnumber so few carriers. At 300 K the gap is too wide for the sums to give them.", "The remaining notes are on the crystal's structure and ground state.", "Another structure of this formula, one from Alexandria in space group Cm, lies 16 meV per atom below the crystal."]}, "run_times": {"this_property": ["r²SCAN single point, 2 runs (6 atoms): 8 s (60 k-points) and 14 s (240 k-points) on 4 vCPUs (AMD EPYC).", "r²SCAN single point with band energies, 4 runs (6 atoms, 60 k-points): from 8 s (bands at 11 k-points) to 17 s (bands at 103 k-points) on 4 vCPUs (AMD EPYC), summing to 45 s.", "r²SCAN+SOC single point with band energies, 3 runs (6 atoms, 60 k-points): from 13 s (bands at 51 k-points) to 50 s (bands at 184 k-points) on 16 vCPUs (Intel Xeon), summing to 1.8 min.", "r²SCAN+SOC single point with band energies (6 atoms, 60 k-points, bands at 6 k-points): 33 s on 4 vCPUs (Intel Xeon).", "BoltzTraP2, band interpolation and Boltzmann transport (6 atoms, 18 bands, 431 irreducible k-points): 25 s on 4 vCPUs (AMD EPYC).", "BoltzTraP2, band interpolation and search for valleys (6 atoms, 18 bands, 431 irreducible k-points): 14 s on 4 vCPUs (AMD EPYC).", "Together these used 38 vCPU-minutes."]}}